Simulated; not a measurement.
{"formula": "BaVS3", "space_group": "Cmc2_1", "property": "dielectric response", "method": {"name": "r²SCAN finite displacements for the vibrations and the Born charges, by forces and Berry phases, and PBEsol+U (U = 2.4 eV on V) perturbation theory for the electronic permittivity, at 0 K, in its magnetic order and averaged over that order's domains", "program": "dft", "known_error": "In our tests on magnetic insulators, nearly all with a U, PBEsol's electronic permittivity on its own structures was typically 17% above the measured one (17 crystals, whose mean errors ran from 5 to 40%), and in CrN, where it stood in as it does here, both permittivities were about 35% above those of one measured film."}, "notes": ["The indices and the reflectance, at normal incidence, hold well below the gap and above the vibrations, and the polarisability is by Clausius and Mossotti's relation. A single permittivity is a mean over directions, and the single index and the reflectance follow from the mean electronic permittivity. The principal indices are listed lowest first, and the birefringence is their spread.", "Tensors have x along a and y in the plane of a and b, and a Born tensor is that of the atom at its site's listed position, with a row for each direction of the field. An element's sites are numbered in the structure's order.", "The listed frequencies are harmonic, at Γ and transverse, with each degenerate set given once. Stability away from Γ wasn't calculated.", "The remaining notes are on the crystal's structure and ground state.", "r²SCAN can choose the wrong magnetic order, or give one to a crystal that really has none."], "caution": "Some of these results are doubtful; see the notes after them.", "structure": {"cell": {"a": 6.791, "b": 11.896, "c": 5.778}, "sites": [["Ba", "4a", 0, 0.1653, 0], ["V", "4a", 0, 0.4595, 0.3005], ["S", "4a", 0, 0.3039, 0.4879], ["S", "8b", 0.2332, 0.4354, 1.0026]], "relaxed_in": "r²SCAN", "starting_structure": "a measured one from the Crystallography Open Database"}, "values": {"static_permittivity": 21.7, "electronic_permittivity": 8.53, "ionic_permittivity": 13.1, "refractive_index": 2.92, "principal_refractive_indices": [2.705, 2.907, 3.133], "birefringence": 0.427, "reflectance_below_the_gap": 0.24, "electronic_polarisability_Å3_per_formula_unit": 19.9, "static_permittivity_tensor": [[17.6, 0, 0], [0, 21.6, 0], [0, 0, 25.8]], "electronic_permittivity_tensor": [[7.32, 0, 0], [0, 8.45, 0], [0, 0, 9.81]], "born_charges_e": [{"site": "Ba", "mean": 3.13, "tensor": [[3.25, 0, 0], [0, 3.35, 0.13], [0, -0.13, 2.8]]}, {"site": "V", "mean": 2.52, "tensor": [[1.81, 0, 0], [0, 2.66, -0.1], [0, 0.09, 3.07]]}, {"site": "S1", "mean": -1.83, "tensor": [[-1.05, 0, 0], [0, -2.95, 0.83], [0, 0.86, -1.49]]}, {"site": "S2", "mean": -1.91, "tensor": [[-2.01, 0.48, 0.15], [0.71, -1.53, 0.01], [0.11, 0.4, -2.19]]}], "infrared_active_frequencies_cm-1": [47, 48, 73, 86, 86, 100, 129, 132, 179, 191, 209, 219, 233, 255, 294, 318, 349, 375, 377, 450, 471], "permittivity_that_each_adds": [3.67, 0.81, 0.33, 3.04, 3.14, 0.57, 0.12, 0.0, 0.01, 0.0, 0.0, 0.01, 0.0, 0.0, 0.66, 0.0, 0.01, 0.27, 0.22, 0.08, 0.18], "other_optical_frequencies_cm-1": [60, 69, 148, 196, 273, 311], "highest_polar_longitudinal_frequency_cm-1": 488}, "measured": ["Measured on BaVS3 (P63/mmc): highest zone-centre phonon 365 cm⁻¹ (single crystal, 280 K, Raman scattering)."], "ground_state": {"method": "r²SCAN", "program": "dft", "energy_above_hull_meV_per_atom": 15, "magnetic_order": "antiferromagnetic", "kind_of_order_is_decided_in_this_method": false}, "notes_on_the_results": {"notes": ["Perturbation theory here doesn't take r²SCAN with spin, so the electronic permittivity is PBEsol+U's, on the same structure. HSE06 gave no electronic permittivity. The response to a field didn't converge with the k-points of our usual mesh, and no finer one was run. So PBEsol stood in for HSE06, with a U of 2.4 eV on V. In our tests PBEsol+U's value was 8 to 34% above HSE06's in seven magnets, and 81% in one with a narrow gap, so it doesn't compare well with another crystal's in HSE06.", "Of the 13.1 that the ions add to the mean permittivity, 3.67 comes from the vibration at 47 cm⁻¹ (kinetic energy 55% Ba, 28% S and 17% V), 3.14 from that at 86 cm⁻¹ (51% Ba, 33% S and 15% V) and 3.04 from that at 86 cm⁻¹ (54% Ba, 30% S and 16% V). The polar vibrations' mean frequency, weighted by what each adds and taken over inverse squares, is 67 cm⁻¹.", "The lowest optical vibration's kinetic energy is 55% Ba, 28% S and 17% V, and the highest one's 54% S and 46% V.", "In this method a strain lowers the structure's energy, so it is mechanically unstable, and these values are for it undistorted.", "With so narrow a gap the electronic permittivity can be far off.", "For comparison, the crystal was relaxed again and calculated wholly in PBEsol, with a U of 2.4 eV on V. Its volume there is 7.9% smaller. That gives a mean electronic permittivity of 12.12 and a static one of 26.2, with the lowest vibration at 58 cm⁻¹. That relaxation, and any run in PBEsol with phonons or Berry phases, count in this record's times, but not in its values.", "The remaining notes are on the crystal's structure and ground state.", "Its volume ends 7% larger than in the measured structure from which it began, which is beyond the usual error.", "The magnetic order is undecided, since the lowest states are too close to rank with confidence.", "The gap depends on the order: in r²SCAN and on the same k-points, another state, with a net moment of 1.0 μB per formula unit, has a gap that is 0.05 eV narrower.", "Without a U, the gap in r²SCAN of a compound with moments on an open d shell can be several times too narrow."]}, "run_times": {"this_property": ["r²SCAN finite-difference Γ-point phonons with their ground state (20 atoms, 100 k-points, spin-polarised): 45 min on 16 vCPUs (AMD EPYC).", "r²SCAN single point with Berry-phase polarisation, 31 runs (20 atoms, 168 k-points, spin-polarised): 2.1 to 5.6 min each on 16 vCPUs (AMD EPYC), summing to 2.3 h.", "HSE06 single point (20 atoms, 16 k-points, spin-polarised): 47 s on 16 vCPUs (AMD EPYC).", "HSE06 DFPT permittivity and Born charges with their ground state (20 atoms, 16 k-points, spin-polarised): 58 min on 32 vCPUs (AMD EPYC).", "PBEsol+U single point, 8 runs (20 atoms, spin-polarised): from 11 s (18 k-points, light settings) to 23 s (24 k-points) on 4 vCPUs (AMD EPYC), summing to 2.1 min.", "PBEsol+U single point, 3 runs (20 atoms, spin-polarised): from 16 s (100 k-points) to 20 s (128 k-points) on 16 vCPUs (AMD EPYC), summing to 53 s.", "PBEsol+U search for the lowest filling of the orbitals, 3 runs (20 atoms, 8 k-points, spin-polarised, light settings): 7 to 17 s each on 4 vCPUs (AMD EPYC), summing to 37 s.", "PBEsol+U single point with band energies, 5 runs (20 atoms, 100 k-points, spin-polarised): from 23 s (bands at 15 k-points) to 48 s (bands at 83 k-points) on 16 vCPUs (AMD EPYC), summing to 2.9 min.", "PBEsol+U DFPT permittivity and Born charges with their ground state (20 atoms, 48 k-points, 256-point k-mesh for the field's response in a reduced basis, spin-polarised): 6.8 min on 16 vCPUs (AMD EPYC).", "PBEsol+U relaxation, 2 runs (20 atoms, spin-polarised): 19 s (24 k-points, 10 steps) and 19 s (48 k-points, 2 steps) on 16 vCPUs (AMD EPYC).", "PBEsol+U DFPT Γ-point phonons, permittivity and Born charges with their ground state (20 atoms, 100 k-points, 720-point k-mesh for the field's response in a reduced basis, spin-polarised): 63 min on 32 vCPUs (AMD EPYC).", "Together these used 116 vCPU-hours."]}}